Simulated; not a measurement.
{"formula": "FeCo6Ga", "space_group": "P-6m2", "property": "orbital make-up of the electronic states", "method": {"name": "r²SCAN, with Löwdin's projections of the states", "program": "our DFT code", "known_error": "In our tests on 61 crystals, our DFT code and VASP agreed within 0.05 eV on a centre and 1 point on a share nine times in ten, but another choice of orbitals often changes a share by 10 to 60% of itself, and typically moves a centre by 0.1 eV, or by 0.3 for an early metal's d and 0.7 for a metal's p."}, "notes": ["Our DFT code projects the states on free atoms' orbitals, made orthogonal by Löwdin's method, and our own script averages over energy, so counts and shares are approximate.", "A shell's centre is the mean energy of the middle 80% of its filled states, over all its element's atoms, and its marks are the means around their 10% and 90% points. Its count includes its share of the bonds, so a formally empty shell has one too.", "Energies are from the Fermi level, and states are counted down to −12 eV, or −17 for Ga 4s and Ga 4p. A shell may have gaps between its marks, so its centre is a mean and needn't be a level. Weight in a distant band can pull a mark far out, and the centre too.", "Densities of states are of both spins, and are converged to about 5%, except beside narrow peaks and in dips. Those at the Fermi level are averaged over about 0.1 eV, so beside a steep edge they take in its tail.", "The rest of the states lies in shells that aren't named, such as most elements' outer s, or in no orbital, as between the atoms. Most metals' empty p shells aren't projected on, so their neighbours' counts and shares take in part of that weight.", "The remaining notes are on the crystal's structure and ground state.", "r²SCAN puts the magnetic metals Cr, Fe and Co too low in energy beside many of their compounds, so one that has been made can seem unstable, most of all where that element is among its competing phases.", "r²SCAN can give a metal moments that are too large, or that the real one lacks, and can choose the wrong order."], "values": {"filled_shells": {"Fe 3d": {"electrons_per_atom": 6.7, "centre_eV": -2.87, "lower_mark_eV": -5.0, "upper_mark_eV": -0.8}, "Co 3d": {"electrons_per_atom": 7.8, "centre_eV": -2.72, "lower_mark_eV": -4.8, "upper_mark_eV": -0.8}, "Ga 4s": {"electrons_per_atom": 1.3, "centre_eV": -8.05, "lower_mark_eV": -10.0, "upper_mark_eV": -2.8}, "Ga 4p": {"electrons_per_atom": 2.9, "centre_eV": -4.42, "lower_mark_eV": -7.0, "upper_mark_eV": -1.1}}, "states_at_the_fermi_level_per_eV_per_atom": 0.89, "mean_states_per_eV_per_atom_in_ranges_from_the_fermi_level": {"−1.5 to 0 eV": 1.03, "−0.3 to 0 eV": 0.86, "0 to 0.3 eV": 0.98, "0 to 1.5 eV": 0.93}, "shares_at_the_fermi_level_percent": {"Co 3d": 79, "Fe 3d": 8, "Ga 4p": 4, "Ga 4s": 1, "the rest": 8}, "states_at_the_fermi_level_per_eV_per_atom_of_its_element": {"Fe 3d": 0.57, "Co 3d": 0.94, "Ga 4s": 0.039, "Ga 4p": 0.3}}, "structure": {"cell": {"a": 5.024, "c": 4.1}, "sites": [["Fe", "1a", 0, 0, 0], ["Co", "3j", 0.5023, 0.4977, 0], ["Co", "3k", 0.8322, 0.1678, 0.5], ["Ga", "1d", "1/3", "2/3", 0.5]], "relaxed_in": "r²SCAN", "starting_structure": "a calculated one from the Alexandria database"}, "ground_state": {"method": "r²SCAN", "program": "our DFT code", "energy_above_hull_meV_per_atom": 152, "magnetic_order": "ferromagnetic"}, "notes_on_the_results": {"notes": ["Within 1.5 eV of the Fermi level the density of states, per eV and atom and averaged over about 0.1 eV, is highest (1.82) at the lower end of that range. Within 1.5 eV of the Fermi level it is lowest (0.67) at +1.00 eV."]}, "run_times": {"this_property": ["Our DFT code, r²SCAN single point with density of states (8 atoms, 576 k-points, 3,600-point k-mesh for the density of states, spin-polarised): 43 s on 16 vCPUs (AMD EPYC)."]}}